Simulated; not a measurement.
{"formula": "PbPu(AsO4)2", "space_group": "C2/m", "property": "electric field gradients and quadrupole couplings", "method": {"name": "r²SCAN", "program": "dft", "known_error": "In our tests on 74 crystals, none a known magnet or with a U, 83 quadrupole couplings lay typically 10% from the measured ones, but small ones can be far off, and in four salts with nearly degenerate d orbitals Fe's Mössbauer splittings were mostly 1.6 to 3 times too large."}, "notes": ["The gradients are for atoms at rest. Vzz is the tensor's principal value of largest size. A coupling is the size of eQVzz/h, for the isotope's tabulated quadrupole moment Q (Stone, IAEA, INDC(NDS)-0833, 2021). A site's number counts its element's sites in the structure's order.", "Spin–orbit coupling is left out, which can move the gradients at and beside Pb and Pu. In our tests it moved some heavy elements' by next to nothing, and Bi's in Bi₂Se₃ by over half.", "We haven't compared a gradient at Pb with measurement, so the known error doesn't cover it.", "The gradients are those of the magnetic state, whose order, uneven filling of the orbitals or slight distortion can give a site a gradient or an asymmetry that the structure's symmetry forbids. Where it makes a site's atoms differ, the largest is given. An NQR line leaves out the hyperfine field of that order, which would split it.", "The remaining notes are on the crystal's structure and ground state.", "A partly filled 5f shell has several states in r²SCAN, and a calculation can end in one that is up to 0.1 eV per atom above the lowest, with another gap and another ranking of the magnetic orders.", "r²SCAN puts the filled 5f levels of plutonium too high and the empty ones too low, so the real gap may be much wider than r²SCAN's, as it was by 1.5 to 2 eV in our tests of three dioxides.", "With spin–orbit coupling a gap in r²SCAN is usually too narrow, so it needn't be nearer the real one than the gap without.", "r²SCAN can choose the wrong magnetic order, or give one to a crystal that really has none."], "caution": "The crystal's structure or ground state is in some doubt; see the notes after the results.", "structure": {"cell": {"a": 8.516, "b": 5.814, "c": 7.789, "beta": 91.39}, "sites": [["Pb", "2a", 0, 0, 0], ["Pu", "2c", 0, 0, 0.5], ["As", "4i", 0.37, 0, 0.7397], ["O", "4i", 0.2495, 0, 0.5625], ["O", "4i", 0.2876, 0, 0.9295], ["O", "8j", 0.0186, 0.2581, 0.2827]], "relaxed_in": "r²SCAN", "starting_structure": "a calculated one from the Alexandria database"}, "values": {"sites": {"Pb": {"Vzz_1e21_V_per_m2": -18.5, "asymmetry": 0.45}, "Pu": {"Vzz_1e21_V_per_m2": null}, "As": {"Vzz_1e21_V_per_m2": -7.59, "asymmetry": 0.3, "Vzz_axis": "towards a neighbouring O", "isotope": "75As", "quadrupole_coupling_size_MHz": 57.0, "highest_NQR_line_MHz": 28.9}, "O1": {"Vzz_1e21_V_per_m2": 11.7, "asymmetry": 0.14, "isotope": "17O", "quadrupole_coupling_size_MHz": 7.26, "highest_NQR_line_MHz": 2.17}, "O2": {"Vzz_1e21_V_per_m2": 13.9, "asymmetry": 0.24, "isotope": "17O", "quadrupole_coupling_size_MHz": 8.6, "highest_NQR_line_MHz": 2.55}, "O3": {"Vzz_1e21_V_per_m2": 11.4, "asymmetry": 0.35, "isotope": "17O", "quadrupole_coupling_size_MHz": 7.05, "highest_NQR_line_MHz": 2.07}}}, "ground_state": {"method": "r²SCAN", "program": "dft", "energy_above_hull_meV_per_atom": 46, "magnetic_order": "ferromagnetic", "kind_of_order_is_decided_in_this_method": false}, "notes_on_the_results": {"notes": ["In 10²¹ V/m², Vzz comes out as −22.9 (asymmetry 0.23) at Pu. That isn't given as a value, since the f shell may be partly filled, and this calculation can't be relied on for which of its orbitals are filled.", "By Löwdin's projections, As's p orbital along the axis of Vzz holds 0.65 electrons, and the two across it 0.66 each on average. These counts move charge from anions to cations, so they compare only between sites with like neighbours, and to about 0.03 electron. In our tests an imbalance of under 0.2 electron followed the gradient poorly.", "The remaining notes are on the crystal's structure and ground state.", "The ground state's moments on plutonium are the spins alone, without the orbital moments that spin–orbit coupling brings. The real moments on plutonium, and their order, may be quite different, or they may vanish.", "The magnetic order is undecided, since the lowest states are too close to rank with confidence.", "The gap depends on the order: in r²SCAN and on the same k-points, another state, with opposed spins and no net moment, has a gap that is 0.18 eV wider."]}, "run_times": {"this_property": ["r²SCAN single point with electric field gradients (12 atoms, 256 k-points, spin-polarised): 37 s on 16 vCPUs (Intel Xeon).", "r²SCAN single point (12 atoms, 256 k-points, spin-polarised): 29 s on 16 vCPUs (Intel Xeon).", "Together these used 18 vCPU-minutes."]}}